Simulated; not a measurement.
{"formula": "SrIrZnGa", "space_group": "R3m", "property": "optical response and colour of a metal", "method": {"name": "r²SCAN", "program": "dft", "known_error": "In our tests on 21 metals, its reflectance near 633 nm missed the measured one by 4 percentage points in the median, but by 19 to 28 in copper, TiN and AuAl₂, and in an earlier test by 38 in VN."}, "notes": ["The spectrum is that of independent particles, without local fields or spin–orbit coupling. The free electrons' damping isn't calculated, but taken as 0.1 eV. The transitions between bands are smeared by 0.1 eV, and their lifetimes, which would smooth peaks and dips, are left out.", "A reflectance is a flat surface's at normal incidence, and the colour is that of its mirror reflection in daylight. They and ε are means over polarisations. The film is free-standing and has that mean ε, and the sunlight is AM1.5G. The sphere is far smaller than the wavelength, and a value for a range is a mean over photon energy.", "The lowest plasmon is taken as the first energy at which ε₁ rises through zero with an ε₂ under 2, or under 5 if that zero is sharp. The strongest peak of energy loss can lie far higher. Over 8 eV ε₁ often grazes zero, so the plasmon can be many eV wide, and another zero could have counted. Its energy hasn't been tested against measurement."], "structure": {"cell": {"a": 4.342, "c": 16.407}, "sites": [["Sr", "3a", 0, 0, 0], ["Ir", "3a", 0, 0, 0.1901], ["Zn", "3a", 0, 0, 0.811], ["Ga", "3a", 0, 0, 0.5287]], "relaxed_in": "r²SCAN", "starting_structure": "a calculated one from the Alexandria database"}, "values": {"unscreened_plasma_energy_of_free_electrons_eV": 4.84, "least_unscreened_plasma_energy_over_polarisations_eV": 2.35, "polarisation_of_plasmon_and_onset": "across c", "lowest_plasmon_eV": 12.29, "interband_onset_eV": null, "reflectance_percent": {"450 nm": 51, "550 nm": 53, "633 nm": 58, "650 nm": 59}, "permittivity_at_633_nm": {"ε1": -8.0, "ε2": 11}, "interband_ε2": {"0.5 eV": 63, "0.75 eV": 17, "1 eV": 20, "1.25 eV": 20, "1.5 eV": 19, "2 eV": 9.9, "3 eV": 6.1, "5 eV": 5.1}, "plasmonic_quality_−ε1/ε2_at_633_nm": 0.76, "colour_CIELAB": {"L*": 78, "a*": 1, "b*": 2, "C*": 2}, "sunlight_absorbed_by_an_opaque_piece_percent": 42, "daylight_through_a_10_nm_film_percent": 39, "width_of_hyperbolic_range_eV": 0.0, "absorption_of_a_small_sphere_in_water_um2_per_um3": {"400 to 700 nm": 21, "700 to 1350 nm": 6.6}, "mean_interband_ε2_from_800_to_2500_nm": 23}, "ground_state": {"method": "r²SCAN", "program": "dft", "energy_above_hull_meV_per_atom": 41, "magnetic_order": "none"}, "notes_on_the_results": {"notes": ["The free electrons' plasma energy is 4.84 eV (5.7 across c and 2.4 along c). The plasmon is given for light polarised across c, where the crystal conducts best. That polarisation's ε₁ first rises through zero at 4.08 eV, but with an ε₂ of 3.0 that is too damped to count as a plasmon. With such a loss a zero counts only if its width is under a fifth of its energy, and this one's width is 0.99 eV. The lowest zero that is sharp, or has little loss, is the plasmon at 12.29 eV.", "Up to 8 eV, the mean ε₂ of the transitions between bands has local peaks of 71 at 0.4 eV, 5.3 at 4.8 eV and 6.0 at 7.1 eV. For light polarised across c, the ε₂ of the transitions between bands is already over 1 at 0.3 eV, the lowest energy that is looked at, so no onset is given. A clear window, in which it stays under 1 just above the plasmon, is looked for only where the plasmon lies under 5 eV.", "At 633 nm, by axis, ε is −14 + 12i across c and 4.4 + 6.7i along c. Depending on the polarisation, it reflects 73% across c and 29% along c, a contrast of 45 points by the unrounded values.", "Between 0.5 and 5 eV, a small sphere of it in water absorbs with its most prominent peak at 3.68 eV, where its cross-section for each volume is 91 μm² per μm³ and ε is −2.8 + 3.1i for the polarisation that absorbs most. The sphere's plasmon needs ε₁ near −3.5 and a small ε₂.", "From 0.70 eV to 4.07 eV, ε₁ is negative for one polarisation and positive for another, and that is the widest of several such stretches. But to count as hyperbolic it has to be larger in size than ε₂ in both, and no such range is 0.05 eV wide. Within that stretch it comes nearest at 2.32 eV, where ε is −9.1 + 11i across c and 5.0 + 6.6i along c."]}, "run_times": {"this_property": ["r²SCAN single point with independent-particle optics (4 atoms, 700 k-points, 175-point k-mesh for the optics, 63 bands, k·p interpolation between the k-points): 44 s on 4 vCPUs (AMD EPYC)."]}}